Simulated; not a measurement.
{"formula": "HfSiO4", "space_group": "I4_1/a", "property": "Seebeck coefficient against doping and temperature", "of": {"carriers": "holes"}, "method": {"name": "Boltzmann equation at a constant relaxation time, on r²SCAN's bands with spin–orbit coupling", "program": "The DFT code and BoltzTraP2 26.3.1", "known_error": "In our only tests with gaps over 1 eV in r²SCAN, on three oxides and TiCoSb, whose gaps reach 2.2 eV, it fell short of all 14 measured coefficients, typically by a third."}, "notes": ["BoltzTraP2 interpolated the bands from 191 k-points that symmetry leaves distinct, and misses further points near the edges by about 1 meV.", "Each mass is that of one parabolic band with as many holes and the same conductivity or Seebeck coefficient.", "The values without an axis are for grains of all orientations side by side.", "While one sign of carrier conducts, the coefficient depends on how the relaxation time changes with energy, and not on its length. The second set of values has scattering in proportion to the density of states, which in doped crystals missed measurements by more, nearly always falling short, and sometimes had the wrong sign.", "Doping only moves the Fermi level in the static crystal's bands, which is crude at 10²¹ per cm³. Phonon drag and polarons are left out, and whether the crystal can be so doped or so heated isn't calculated.", "The remaining notes are on the crystal's structure and ground state.", "The gap in r²SCAN is typically 20 to 30% too narrow, by our tests."], "caution": "Some of these results are doubtful; see the notes after them.", "values": {"net_doping_per_cm3": [1e+18, 1e+19, 1e+20, 1e+21], "seebeck_coefficient_microvolt_per_K": {"300 K": [715, 517, 321, 144], "600 K": [808, 610, 412, 221], "900 K": [853, 655, 456, 261]}, "seebeck_coefficient_with_scattering_by_density_of_states_microvolt_per_K": {"300 K": [634, 436, 246, 86], "600 K": [742, 544, 347, 162], "900 K": [800, 602, 404, 212]}, "seebeck_coefficient_by_axis_microvolt_per_K": {"a": {"300 K": [715, 517, 322, 145], "600 K": [808, 609, 412, 220], "900 K": [848, 650, 452, 256]}, "c": {"300 K": [710, 512, 316, 136], "600 K": [817, 620, 422, 236], "900 K": [892, 695, 497, 305]}}, "conductivity_over_relaxation_time_1e18_per_ohm_m_s": {"300 K": [0.011, 0.11, 1.1, 11], "600 K": [0.0093, 0.093, 0.92, 8.7], "900 K": [0.0076, 0.076, 0.76, 7.3]}, "conductivity_over_relaxation_time_by_axis_1e18_per_ohm_m_s": {"a": {"300 K": [0.016, 0.16, 1.6, 14], "600 K": [0.013, 0.13, 1.3, 12], "900 K": [0.01, 0.1, 1.0, 9.8]}, "c": {"300 K": [0.0031, 0.031, 0.3, 2.8], "600 K": [0.0024, 0.024, 0.24, 2.3], "900 K": [0.0022, 0.023, 0.22, 2.2]}}, "fermi_level_below_the_valence_band_top_eV": {"300 K": [-0.14, -0.08, -0.02, 0.06], "600 K": [-0.36, -0.24, -0.12, 0.01], "900 K": [-0.59, -0.41, -0.23, -0.05]}, "conductivity_mass_in_electron_masses": {"300 K": [2.5, 2.5, 2.5, 2.7], "600 K": [3.0, 3.0, 3.1, 3.2], "900 K": [3.7, 3.7, 3.7, 3.9]}, "seebeck_mass_in_electron_masses": {"300 K": [5.6, 5.6, 5.6, 5.8], "600 K": [5.7, 5.7, 5.7, 5.7], "900 K": [5.4, 5.4, 5.4, 5.3]}, "highest_power_factor_over_relaxation_time_1e10_W_per_m_K2_s": {"300 K": 22, "600 K": 43, "900 K": 49}, "doping_at_that_power_factor_per_cm3": {"300 K": 1e+21, "600 K": 1e+21, "900 K": 1e+21}, "seebeck_coefficient_at_that_power_factor_microvolt_per_K": {"300 K": 144, "600 K": 221, "900 K": 261}, "gap_of_these_bands_eV": 5.45}, "structure": {"origin_choice": 2, "cell": {"a": 4.72, "c": 10.461}, "sites": [["Hf", "4a", 0, 0.25, 0.125], ["Si", "4b", 0, 0.25, 0.625], ["O", "16f", 0.1577, 0.0103, 0.2975]], "relaxed_in": "r²SCAN", "starting_structure": "a calculated one from the Alexandria database"}, "ground_state": {"method": "r²SCAN", "program": "dft", "energy_above_hull_meV_per_atom": 71, "magnetic_order": "none"}, "notes_on_the_results": {"notes": ["The bands have a gap of 5.45 eV, against a gap of 5.47 eV without spin–orbit coupling.", "Within 0.3 eV of their top, the valence bands have maxima at Γ (one valley), at Γ (one valley, 0.02 eV lower) and at a point near k = (0.57, 0.14, 0.07) (4 valleys, 0.28 eV lower). Here k is in the reciprocal axes of the conventional cell. Valleys with a barrier of under 15 meV between them count as one.", "The highest power factor is sought among the dopings of 10¹⁷ to 10²¹ per cm³ that give the coefficient the carriers' own sign, and leave the Fermi level within 0.5 eV of the gap. At 300, 600 and 900 K it is still rising at one of those limits.", "The remaining notes are on the crystal's structure and ground state.", "The crystal lies 71 meV per atom above another structure of this formula, a measured one (COD 9000852) in space group I4_1/amd."]}, "run_times": {"this_property": ["r²SCAN+SOC single point with band energies, 2 runs (12 atoms, 75 k-points): 6 s (bands at 67 k-points) and 21 s (bands at 164 k-points) on 16 vCPUs.", "BoltzTraP2, band interpolation and Boltzmann transport (12 atoms, 10 bands, 191 irreducible k-points): 7 s on 4 vCPUs (AMD EPYC).", "BoltzTraP2, band interpolation and search for valleys (12 atoms, 10 bands, 191 irreducible k-points): 3 s on 4 vCPUs (AMD EPYC).", "Together these used 7.9 vCPU-minutes."]}}